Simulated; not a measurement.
{"formula": "Sr3YCoO6", "space_group": "R-3c", "property": "surface energy and band edges", "of": {"face": "(0 1 -1 2)", "terminations": ["half a plane of Sr, with O at 0.42 Å beneath it as cut", "half a plane of Sr, with O at 0.48 Å beneath it as cut"]}, "method": {"name": "r²SCAN+U (U = 2.3 eV on Co) on a slab", "program": "dft"}, "notes": ["The cut leaves half of one plane on each side, and a face that ends in a whole plane can have very different values.", "The cut breaks 21.5 Sr–O (2.56 to 2.70 Å), 6.1 Co–O (1.99 Å) and 3.1 Y–O (2.25 Å) bonds per nm², for the two new faces together.", "The slab's two sides differ, so its energy and stress are their means, and any pair of numbers is in the order of the terminations.", "With a U, the d or f electrons at a face may have several states, and no other was sought.", "The slab is bare and stoichiometric. A learned potential (PET-OMat) chose its cut.", "The remaining notes are on the crystal's structure and ground state.", "In a compound of low-spin Fe, Co or Ni without moments, the gap in r²SCAN+U can be too wide as well as too narrow."], "caution": "Some of these results are doubtful; see the notes after them.", "structure": {"cell": {"a": 9.689, "c": 11.137}, "sites": [["Sr", "18e", 0.3689, 0, 0.25], ["Y", "6a", 0, 0, 0.25], ["Co", "6b", 0, 0, 0], ["O", "36f", 0.0214, 0.1736, 0.393]], "relaxed_in": "r²SCAN+U (U = 2.3 eV on Co)", "starting_structure": "a guess, made by putting other elements into another crystal's structure, and relaxing or resizing it with learned potentials", "slab": {"atoms": 110, "thickness_A": 23.2, "surface_cell": {"a": 6.71, "b": 9.69, "gamma": 90.0}}}, "values": {"mean_surface_energy_J_per_m2": null, "ionisation_energy_eV": null, "electron_affinity_eV": null}, "ground_state": {"method": "r²SCAN+U", "program": "dft", "energy_above_hull_meV_per_atom": 0, "magnetic_order": "none"}, "notes_on_the_results": {"notes": ["As cut, the slab has an electric field inside, from a polar cut or from charge that passes between its sides, and it wasn't relaxed. Another termination of this face needn't have one. Such a field tilts a slab's levels, and makes its energy depend on its thickness. So its figures are unreliable, and none is given as a value."], "on_the_method": {"known_error": "None applies, since it gives no value."}}, "run_times": {"this_property": ["The learned potential PET-OMat, first guess at the structure, which DFT may not use (22 atoms): 7 s on 4 vCPUs (AMD EPYC).", "The learned potential PET-OMat, screening and relaxations of candidate slabs, 5 runs: from 50 s (at most 128 atoms, 1 face) to 5.1 min (at most 128 atoms, 12 faces) on 16 vCPUs (AMD EPYC), summing to 12 min.", "r²SCAN+U relaxation in a fixed cell, 7 runs (cell with vacuum): from 24 s (66 atoms, 6 k-points, 4 steps) to 14 min (132 atoms, 18 k-points, 6 steps) on 16 vCPUs, summing to 28 min.", "r²SCAN+U single point, 28 runs: from 11 s (66 atoms, 4 k-points, cell with vacuum) to 31 min (132 atoms, 45 k-points, cell with vacuum) on 16 vCPUs, summing to 2.5 h.", "r²SCAN+U single point, 4 runs (22 atoms): from 25 s (54 k-points) to 47 s (63 k-points) on 4 vCPUs (Intel Xeon), summing to 2.2 min.", "r²SCAN+U single point with band energies, 3 runs (cell with vacuum): from 1.7 min (110 atoms, 9 k-points, bands at 17 k-points) to 45 min (132 atoms, 45 k-points, bands at 17 k-points) on 16 vCPUs (Intel Xeon), summing to 50 min.", "r²SCAN+U single point with band energies, 2 runs (22 atoms, bands at 1 k-point): 12 s (3×3×3 k-mesh) and 13 s (32 k-points) on 4 vCPUs (Intel Xeon).", "HSE06 single point with band energies (22 atoms, 32 k-points, bands at 1 k-point): 18 s on 16 vCPUs (AMD EPYC).", "HSE06 single point, 3 runs (cell with vacuum): from 53 s (66 atoms, 4 k-points) to 17 min (88 atoms, 6 k-points) on 16 vCPUs, summing to 19 min.", "Together these used 69 vCPU-hours.", "These runs were for 9 cuts of its faces together."]}}